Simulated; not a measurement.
{"title": "The residual resistivity of amorphous Mo30Si45O25", "composition, at.%": {"Mo": 30.0, "Si": 45.0, "O": 25.0}, "series": ["The residual resistivity of amorphous Mo–Si–O with Mo:Si about 2:3", "The residual resistivity of amorphous Mo–Si–O with about 25 at.% O"], "method": "The Kubo–Greenwood formula, summed by our own script on the levels and velocities of plane-wave PAW DFT in VASP 6.6.1, in r²SCAN, PBEsol and LDA, all on structures that PBEsol relaxed at 520 eV on 2×2×2 k-points. Each method has one self-consistent run on each cell, on 8 other inequivalent k-points, at 400 eV, with a Gaussian smearing of 0.1 eV and the PBE PAW datasets O, Si and Mo. The runs have no spin, and no moments were tried. A periodic cell conducts perfectly by itself, so each one's conductivity, as a mean over directions, was summed with an added scattering rate η of 0.1 to 0.5 eV (a Lorentzian's half width), and fitted to 1/(ρ + aη) + cη. The result is the cells' mean ρ, and the extrapolation is our own. The atoms are at rest, so it leaves out phonons, as well as grain boundaries, surfaces, spin–orbit coupling and localisation beyond the cell.", "structures found by": "Three glasses of 140 atoms in a cube were quenched on the learned potential PET-MAD-XS, which has no spin, with every mass set to 40 u. Each random packing was held at 4200 K for 4 ps, cooled to 1260 K at a fixed volume, in 20 ps, and then further at zero pressure. The learned potential PET-MAD relaxed its atoms, and PBEsol then relaxed those and its volume. That is a far faster quench than any real one, and a deposited film may be less dense, differently ordered, partly crystalline or of several phases.", "our tests": "We haven't tested the size of the glass's cell, or the speed of its quench.", "lab check": "This method missed its lab check on glasses. r²SCAN (or PBEsol, for one with moments) was off by a factor of 1.5 on average, where our limit for passing is 1.35, against the measured resistivities of 14 amorphous alloys of transition metals with Si, Al or N. It was too low for 12 of them, and sevenfold too low for the richest in Si. It also put two of Ti with Si in the wrong order, among three pairs that differ only in composition. All were of two elements, only one had N, and none had Cu, Ru, Rh, Ir, B, C, O or two transition metals.", "doubts": ["In our lab check, glasses with 65% of Si or more came out too low, by up to sevenfold.", "Some of these results are doubtful; see the notes after them."], "results": {"r²SCAN": {"the residual resistivity, in µΩ·cm": 474, "the same from each cell alone, µΩ·cm": [513, 489, 418], "the same from η of 0.2 to 0.6 eV, µΩ·cm": 464, "states at the Fermi level, per eV and atom": 0.31}, "PBEsol": {"the residual resistivity, in µΩ·cm": 437, "the same from each cell alone, µΩ·cm": [471, 458, 384], "the same from η of 0.2 to 0.6 eV, µΩ·cm": 429, "states at the Fermi level, per eV and atom": 0.34}, "LDA": {"the residual resistivity, in µΩ·cm": 434, "the same from each cell alone, µΩ·cm": [465, 455, 381], "the same from η of 0.2 to 0.6 eV, µΩ·cm": 425, "states at the Fermi level, per eV and atom": 0.35}}, "the methods' range, as % of their mean": 9, "each element's rough share of the states at the Fermi level within the atoms' spheres, in r²SCAN, %": {"Mo": 89, "Si": 9, "O": 2}, "the relaxed cells, in PBEsol": {"density, g/cm³": 5.28, "shortest and typical distance from an atom of the first element to the nearest of the second, Å": {"O–O": [2.33, 2.56], "O–Mo": [2.0, 3.41], "O–Si": [1.59, 1.64], "Mo–Mo": [2.41, 2.7], "Mo–Si": [2.34, 2.46], "Si–Si": [2.28, 2.51]}}, "the first cell": {"vectors, Å": [[12.65, 0.0, 0.0], [0.0, 12.65, 0.0], [0.0, 0.0, 12.65]], "atoms, Å": [["O", 10.77, 4.03, 10.72], ["O", 6.85, 6.89, 3.43], ["O", 8.7, 9.77, 8.38], ["O", 12.04, 9.95, 12.26], ["O", 12.04, 0.3, 8.22], ["O", 9.71, 6.13, 2.29], ["O", 10.25, 10.32, 5.48], ["O", 10.67, 9.3, 10.06], ["O", 6.39, 6.99, 0.58], ["O", 11.15, 9.76, 3.03], ["O", 8.93, 1.21, 10.79], ["O", 6.61, 11.86, 3.73], ["O", 12.17, 10.57, 7.49], ["O", 9.98, 7.36, 8.42], ["O", 11.69, 1.36, 10.78], ["O", 7.89, 11.61, 11.33], ["O", 10.6, 6.08, 12.33], ["O", 8.51, 9.99, 3.52], ["O", 7.7, 11.26, 1.32], ["O", 6.13, 9.52, 2.43], ["O", 12.6, 8.92, 5.56], ["O", 8.04, 12.32, 8.81], ["O", 10.52, 1.04, 0.38], ["O", 9.39, 3.37, 0.24], ["O", 12.45, 11.41, 4.93], ["O", 11.93, 7.3, 3.71], ["O", 6.9, 9.35, 12.16], ["O", 10.47, 11.75, 11.17], ["O", 8.41, 8.06, 10.43], ["O", 9.53, 2.0, 2.44], ["O", 11.29, 7.93, 1.28], ["O", 10.8, 7.16, 6.0], ["O", 10.01, 12.12, 3.38], ["O", 8.79, 7.84, 0.38], ["O", 0.06, 10.94, 9.98], ["Si", 7.0, 10.97, 12.52], ["Si", 2.44, 7.9, 4.39], ["Si", 12.2, 8.56, 2.61], ["Si", 5.11, 11.24, 9.63], ["Si", 7.83, 3.81, 0.55], ["Si", 0.07, 5.37, 7.57], ["Si", 12.59, 1.86, 8.16], ["Si", 4.92, 11.75, 12.02], ["Si", 2.52, 1.22, 7.09], ["Si", 2.35, 10.74, 3.52], ["Si", 1.78, 11.0, 10.56], ["Si", 7.48, 7.78, 12.03], ["Si", 4.35, 6.39, 10.56], ["Si", 5.49, 8.53, 8.43], ["Si", 0.76, 0.09, 4.95], ["Si", 3.94, 11.85, 1.65], ["Si", 6.42, 2.42, 2.07], ["Si", 1.42, 1.98, 0.77], ["Si", 4.27, 1.24, 3.68], ["Si", 12.32, 7.29, 5.39], ["Si", 7.25, 10.7, 2.8], ["Si", 2.24, 2.18, 4.67], ["Si", 3.83, 3.63, 7.77], ["Si", 5.82, 12.35, 5.14], ["Si", 10.24, 1.08, 3.69], ["Si", 1.48, 11.13, 1.33], ["Si", 10.37, 0.69, 11.46], ["Si", 3.36, 2.45, 11.76], ["Si", 10.74, 4.87, 2.77], ["Si", 8.45, 2.75, 7.95], ["Si", 9.63, 4.16, 9.45], ["Si", 11.51, 4.61, 12.1], ["Si", 11.37, 10.47, 10.89], ["Si", 7.52, 0.27, 10.36], ["Si", 7.26, 6.81, 7.17], ["Si", 2.17, 7.38, 8.42], ["Si", 0.41, 11.65, 8.37], ["Si", 12.53, 1.9, 3.09], ["Si", 2.65, 4.52, 4.71], ["Si", 0.77, 9.04, 12.56], ["Si", 11.83, 10.28, 5.93], ["Si", 4.88, 0.47, 7.79], ["Si", 4.47, 9.52, 1.84], ["Si", 6.92, 2.5, 5.15], ["Si", 2.24, 5.71, 0.88], ["Si", 4.43, 6.11, 5.32], ["Si", 5.91, 2.56, 12.23], ["Si", 6.25, 8.65, 5.97], ["Si", 10.27, 4.05, 4.89], ["Si", 9.43, 8.61, 9.27], ["Si", 0.43, 6.05, 10.54], ["Si", 7.08, 5.51, 4.4], ["Si", 5.74, 4.39, 6.39], ["Si", 10.0, 6.97, 0.93], ["Si", 7.55, 10.89, 8.03], ["Si", 10.54, 2.53, 1.15], ["Si", 2.68, 10.36, 6.9], ["Si", 5.99, 2.41, 8.49], ["Si", 10.01, 10.57, 3.86], ["Si", 11.88, 1.94, 5.62], ["Si", 0.67, 1.6, 11.12], ["Si", 10.08, 6.23, 7.16], ["Si", 4.33, 10.05, 4.94], ["Mo", 0.12, 4.05, 4.53], ["Mo", 9.21, 1.91, 5.79], ["Mo", 2.87, 12.06, 8.67], ["Mo", 5.09, 8.02, 3.78], ["Mo", 3.3, 9.39, 9.28], ["Mo", 7.5, 3.08, 10.42], ["Mo", 8.3, 4.68, 6.31], ["Mo", 3.09, 9.91, 12.35], ["Mo", 6.48, 5.43, 1.97], ["Mo", 3.22, 12.2, 5.4], ["Mo", 10.9, 3.74, 7.34], ["Mo", 1.0, 6.06, 3.06], ["Mo", 6.72, 6.96, 9.79], ["Mo", 1.44, 3.34, 6.84], ["Mo", 1.98, 8.66, 2.07], ["Mo", 2.53, 0.09, 12.13], ["Mo", 12.63, 3.84, 9.55], ["Mo", 1.79, 6.24, 6.19], ["Mo", 6.93, 4.81, 8.68], ["Mo", 0.12, 6.68, 0.33], ["Mo", 4.96, 9.0, 10.99], ["Mo", 12.58, 3.95, 1.5], ["Mo", 1.53, 4.08, 11.82], ["Mo", 4.59, 6.09, 7.93], ["Mo", 2.0, 0.5, 2.72], ["Mo", 5.32, 10.72, 7.18], ["Mo", 5.04, 0.99, 10.43], ["Mo", 2.37, 5.05, 9.19], ["Mo", 4.64, 3.88, 10.2], ["Mo", 4.39, 4.3, 0.66], ["Mo", 2.28, 7.35, 11.48], ["Mo", 4.98, 3.88, 3.6], ["Mo", 2.29, 2.17, 9.47], ["Mo", 6.35, 5.25, 11.74], ["Mo", 8.18, 3.47, 3.35], ["Mo", 4.63, 2.17, 5.94], ["Mo", 4.36, 7.21, 0.64], ["Mo", 3.76, 8.22, 6.57], ["Mo", 3.64, 6.09, 2.82], ["Mo", 4.28, 1.64, 1.31], ["Mo", 2.46, 3.51, 2.45], ["Mo", 7.23, 0.66, 6.95]]}, "notes_on_the_results": {"doubts": ["Above about 300 µΩ·cm, localisation and the functionals' too small gaps matter, so the true value may be far higher.", "Its elements have begun to part, on the scale of the whole cell, so the value may depend on the cell's size."]}, "run_times": ["melting and quenching, on the learned potential PET-MAD-XS, 3 runs (140 atoms): 912 to 980 s each on 4 vCPUs (Intel Xeon).", "relaxations with the learned potential PET-MAD, and not DFT, 3 runs (140 atoms): 31 to 74 s each on 4 vCPUs (AMD EPYC).", "PBEsol relaxation, in VASP, 7 runs (140 atoms): 379 to 2,598 s each on 32 vCPUs (AMD EPYC, Intel Xeon).", "r²SCAN single point with optical matrix elements, in VASP, 3 runs (140 atoms): 888 to 1,125 s each on 32 vCPUs (AMD EPYC, Intel Xeon).", "PBEsol single point with optical matrix elements, in VASP, 3 runs (140 atoms): 574 to 601 s each on 32 vCPUs (AMD EPYC).", "LDA single point with optical matrix elements, in VASP, 3 runs (140 atoms): 458 to 699 s each on 32 vCPUs (AMD EPYC)."]}